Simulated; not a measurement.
{"formula": "MgTiO3", "space_group": "R-3", "property": "the elastic constants, and the bulk, shear and Young's moduli", "method": {"name": "small strains, starting from the crystal as relaxed in r²SCAN+rVV10", "program": "our DFT code", "run_in": "r²SCAN+rVV10", "as_run": ["Our DFT code strained the relaxed crystal, in r²SCAN+rVV10."], "in_general": "The cell is strained slightly along each independent direction, its atoms are relaxed, and the elastic constants are read from the stresses, in the ground state's own method and magnetic order. The moduli are Hill's means for a dense polycrystal at 0 K. They say how a perfect crystal gives at first, and nothing of when it yields or breaks. Our DFT code, VASP or ABINIT gives the forces and stresses, and our own scripts fit the constants to them. Outside our DFT code they also relax the atoms, and they correct VASP's stress for its cutoff."}, "notes": ["Our DFT code strained the relaxed crystal, in r²SCAN+rVV10."], "structure": {"cell": {"a": 5.044, "c": 13.831}, "sites": [["Mg", "6c", 0, 0, 0.1453], ["Ti", "6c", 0, 0, 0.356], ["O", "18f", 0.0181, 0.3715, 0.9199]], "relaxed_in": "r²SCAN+rVV10", "starting_structure": "a measured one from the Crystallography Open Database"}, "values": {"bulk_modulus_in_GPa": 183, "shear_modulus_in_GPa": 97, "Young's_modulus_in_GPa": 246}, "notes_on_the_results": {"notes": ["Elastic constants in GPa (atoms relaxed under strains of about 1%, x along a and y in the plane of a and b): C₁₁ = 350, C₁₂ = 149, C₁₃ = 95.3, C₃₃ = 286, C₄₄ = 88.4, C₁₄ = 15.0, C₁₅ = 5.8.", "A polycrystal, by Hill's mean: bulk modulus 183 GPa, shear modulus 96.6 GPa, Young's modulus 246 GPa, Poisson's ratio 0.28."]}, "run_times": {"this_calculation": ["Our DFT code, r²SCAN+rVV10 relaxation in a fixed cell for the elastic constants, 4 runs (10 atoms, 6×6×6 k-mesh): from 18 s to 31 s (both of those: 5 steps) on 16 vCPUs (AMD EPYC), summing to 92 s."]}}